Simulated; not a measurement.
{"formula": "NaLiTiN2", "space_group": "C2/m", "property": "effective masses", "method": {"name": "r²SCAN without spin–orbit coupling or phonons, as the bare bands' conductivity masses, averaged over each edge's carriers at 300 K", "program": "The DFT code and BoltzTraP2 26.3.1", "known_error": "In our tests against HSE06 with spin–orbit coupling, r²SCAN's mean masses were 8% off for the electrons of 12 semiconductors and 13% off for the holes of nine, which were mostly too light."}, "notes": ["A carrier's mass is the harmonic mean over directions.", "The distance to the next band is the least at one k-point, among the states within 0.1 eV of the edge.", "Coordinates of k are in the reciprocal axes of the conventional cell.", "The remaining notes are on the crystal's structure and ground state.", "The gap in r²SCAN is typically 20 to 30% too narrow, by our tests."], "values": {"electron_mass_mₑ": 1.5, "electron_masses_by_direction_mₑ": {"at 3° from c": 0.7, "along b": 2.5, "at 3° from the normal to the bc plane": 5.1}, "electron_density_of_states_mass_mₑ": 1.8, "effective_density_of_conduction_states_at_300_K_per_cm3": 6.2e+19, "conduction_bottom_at": "Γ", "distance_to_the_next_conduction_band_eV": 0.68, "hole_mass_mₑ": 1.5, "hole_masses_by_direction_mₑ": {"along b": 0.59, "at 19° from [101]": 4.1, "at 5° from [10−1]": 44}, "hole_density_of_states_mass_mₑ": 7.1, "effective_density_of_valence_states_at_300_K_per_cm3": 4.7e+20, "valence_top_at": "near k = (0.58, 0.46, 0.27)", "distance_to_the_next_valence_band_eV": 0.08}, "structure": {"cell": {"a": 10.823, "b": 3.389, "c": 7.005, "beta": 99.2}, "sites": [["Na", "4i", 0.1653, 0, 0.1406], ["Li", "4i", 0.1913, 0, 0.5487], ["Ti", "4i", 0.4459, 0, 0.3105], ["N", "4i", 0.1172, 0, 0.8013], ["N", "4i", 0.3849, 0, 0.5551]], "relaxed_in": "r²SCAN", "starting_structure": "a calculated one from the Alexandria database"}, "ground_state": {"method": "r²SCAN", "program": "dft", "energy_above_hull_meV_per_atom": 34, "magnetic_order": "none"}, "run_times": {"this_property": ["r²SCAN single point with band energies, 2 runs (10 atoms, 96 k-points): 8 s (bands at 1 k-point) and 11 s (bands at 121 k-points) on 4 vCPUs (Intel Xeon).", "r²SCAN single point with band energies, 4 runs (10 atoms, 96 k-points): from 11 s (bands at 286 k-points) to 11 s (bands at 320 k-points) on 16 vCPUs (Intel Xeon), summing to 44 s.", "BoltzTraP2, band interpolation and Boltzmann transport (10 atoms, 5 bands, 641 irreducible k-points): 11 s on 4 vCPUs (Intel Xeon).", "Together these used 14 vCPU-minutes."]}}